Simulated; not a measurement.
{"formula": "BeCN2", "space_group": "I-4m2", "property": "point defect", "of": {"defect": "Al on Be's site"}, "method": {"name": "r²SCAN supercell at one k-point, searched from several starting structures in PBEsol, corrected for its size, and set against HSE06's band edges", "program": "VASP 6.6.1, with our DFT code for the band edges and the permittivity, and pydefect 0.10.1 for the correction"}, "notes": ["Charges from +1 to −3 were calculated, in a supercell of 80 atoms whose images lie 9.5 Å apart. There, at one mean-value k-point, away from Γ, VASP relaxed 19 defect structures with PBEsol, and then, with r²SCAN, the best at each charge that the defect held. A relaxation stops, often at its first step in the second functional, once it is predicted to gain under 4 meV more in the first or 8 meV in the second, and that gain is counted. One that runs out of steps may have up to 50 meV left. The size correction (after Kumagai and Oba) uses a static permittivity of 4.4 to 10.4 by axis.", "This Al has its usual valence at a charge of +1, so at −3 the last electrons may be trapped on the host's atoms beside it. Only the nearest neighbours are listed, so longer bonds may be left out. HSE06 often makes so wide a gap too narrow, by a few tenths of an eV or, in the widest, by over 2 eV, so levels may lie further from one edge or both than is given, and one just inside the true gap may be missed. The edges' error also passes into the formation energies of charged states, and of those with a shallow or localised carrier.", "The remaining notes are on the crystal's structure and ground state.", "The gap in r²SCAN is typically 20 to 30% too narrow, by our tests."], "caution": "Some of these results are doubtful; see the notes after them.", "structure": {"cell": {"a": 2.97, "c": 8.571}, "sites": [["Be", "2a", 0, 0, 0], ["C", "2c", 0, 0.5, 0.25], ["N", "4f", 0, 0.5, 0.1076]], "relaxed_in": "r²SCAN", "starting_structure": "a calculated one from the Alexandria database"}, "values": {"host_band_gap_eV": 5.01, "stable_charges": null, "transition_levels": [{"charges": "+1/0", "above_valence_band_eV": null, "below_conduction_band_eV": null}], "formation_energy_with_fermi_level_at_valence_band_top_eV": {"+1": -0.69, "0": null}, "formation_energy_with_fermi_level_in_mid_gap_eV": 1.81, "growth_for_these_energies": {"chemical_potentials_from_elements_at_0_K_eV": {"Al": -3.17, "Be": -1.97}, "in_equilibrium_with": ["elemental C", "solid Be₃N₂ from the Materials Project", "solid AlN from the Materials Project"]}, "unpaired_electrons": {"+1": 0, "0": 1}}, "ground_state": {"method": "r²SCAN", "program": "our DFT code", "energy_above_hull_meV_per_atom": 57, "magnetic_order": "none"}, "notes_on_the_results": {"notes": ["Aligned by the mean electrostatic potential, HSE06's valence-band top lies 0.53 eV below r²SCAN's, and its conduction-band bottom 0.35 eV above r²SCAN's, whose gap is 4.12 eV with the supercell's settings. Unless it is said below, a deep level stays put while those edges move, so its depth changes by that edge's shift.", "At a charge of +1, it has 4 N at 1.85 Å, where Be had 4 N at 1.75 Å. At a charge of −1, it has 4 N at 1.81 to 1.89 Å, where Be had 4 N at 1.75 Å, and 2 C atoms have moved 0.6 to 0.7 Å off their sites. At a charge of −3, it has 4 N at 1.81 to 1.93 Å, where Be had 4 N at 1.75 Å, and 4 C atoms have moved 0.6 to 0.7 Å off their sites.", "By these energies the crystal can't form from N₂ at 1000 K and 1 bar (−1.03 eV for N), so the growth that needs the least of that gas is taken, whether or not it is the best.", "The following capture's numbers are only for information, and aren't settled, since the energy of one of its two charges isn't. At a charge of 0 the defect can capture a hole from the valence-band top, which frees 3.23 eV. The atoms then move, by 1.8 amu^½ Å in mass-weighted distance, and give 1.94 eV to phonons, so the emission peaks at 1.30 eV. Of that relaxation, 0.26 eV is the correction for the cell's size, mostly for the ions' polarisation beyond it. The motion and its forces are only those within the cell. By the forces that set off that motion, the phonons' mean energy is 101 meV, and so the Huang–Rhys factor is 19. That makes the band 1.04 eV wide at half its height in the cold, and 1.06 eV at 300 K. The two states' parabolas cross 0.22 eV up, which is the classical barrier to capture without light. Any error in HSE06's gap passes into these energies. This capture is at the level (+1/0), 3.23 eV above the valence-band top and 1.77 eV below the conduction-band bottom. That isn't among the levels above, since the state at a charge of 0 misses being stable by 0.16 eV where it comes nearest. In that state the electron traps itself. 35% of its orbital is on one C, with 47% in all on three N nearby. The C's 2 bonds to N, of 1.22 Å, lengthen by 0.07 Å. The angle between those two bonds closes from 179° to 141°.", "At a charge of −3, but for the move of the conduction-band bottom to HSE06's, electrons are bound hardly more deeply than in the perfect crystal, if at all, and may lie on the host. So that charge isn't counted. The charge 0 misses being stable by 0.16 eV. But its electron is taken to move with the conduction-band bottom from r²SCAN to HSE06, which adds 0.35 eV, while those at −1 aren't, in much the same structure. So it may be stable, and its energy and levels aren't settled. Whether a charge more negative than 0 is stable isn't known, since that turns on an energy that this method can't give.", "These numbers aren't settled, and are only for information. The charges that came out stable are +1, −1 and −3. With the Fermi level at the valence-band top, the formation energy came out at 2.54 eV at a charge of 0, 5.46 eV at −1, 10.08 eV at −2 and 13.24 eV at −3. A localised carrier's energy is from an orbital of the distorted cell without it, and moves with its band edge from r²SCAN to HSE06. Counted from the valence-band top, the runs put the level (+1/−1) at 3.08 eV and the level (−1/−3) at 3.89 eV.", "With the Fermi level less than 0.69 eV above the valence-band top its energy is below zero, so it would form until it had pushed the Fermi level back.", "The remaining notes are on the crystal's structure and ground state.", "The crystal lies 57 meV per atom above another structure of this formula, one from our own calculations in space group Cmc2_1."], "on_the_method": {"known_error": "Twenty donors' levels were 0.15 eV from measured ones on average, but the seven deeper than 0.1 eV were 0.4 off and the worst 1.4; formation energies were 0.5 eV off for Schottky and Frenkel pairs, nearly all in halides, and a like calculation of neutral oxygen vacancies was 0.8 eV off."}}, "run_times": {"this_property": ["Our DFT code, r²SCAN single point (4 atoms, 243 k-points): 4 s on 4 vCPUs (AMD EPYC).", "Our DFT code, HSE06 single point with band energies (4 atoms, 147 k-points, bands at 4 k-points): 41 s on 16 vCPUs (AMD EPYC).", "Our DFT code, r²SCAN single point with band energies (4 atoms, 512 k-points, bands at 4 k-points): 4 s on 4 vCPUs (AMD EPYC).", "Our DFT code, r²SCAN DFPT Γ-point phonons, permittivity and Born charges with their ground state (4 atoms, 243 k-points, further k-points of its own for the field's response): 11 s on 4 vCPUs (AMD EPYC).", "pydefect, finite-size charge corrections, 27 runs: 2 to 10 s each on 4 vCPUs, summing to 2.5 min.", "Its runs, timed or not, include those on the perfect crystal, and any on an element, but not those behind its hull of competing phases."]}}